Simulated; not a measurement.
{"formula": "Gd2FeSbO7", "space_group": "Imma", "property": "Mössbauer parameters", "of": {"nucleus": "155Gd"}, "method": {"name": "r²SCAN", "program": "dft", "known_error": "In our tests its isomer shifts missed 17 measured ones by 0.02 mm/s on average, of a range of 0.7."}, "notes": ["The parameters are for atoms at rest. Velocities are for the γ ray of 86.5 keV. They are calculated without the U, on the structure and in the magnetic order that r²SCAN+U gave. The coupling is eQVzz, for the ground level's tabulated quadrupole moment Q of +1270 mb (Stone, IAEA, INDC(NDS)-0833, 2021). A site's number counts its element's sites in the structure's order.", "The isomer shift is against a source in SmPd₃, from the density at the nucleus by a straight line that is fitted to the measured shifts of 17 sites. Thirteen of those sites are in closely related silicides, and none is in an oxide. In our tests on three metals, Vzz was 0.4 to 1.6 times the measured one.", "Spin–orbit coupling is left out, which can move the gradients at and beside Gd and Sb. In our tests it moved some heavy elements' by next to nothing, and Bi's in Bi₂Se₃ by over half.", "The gradients are those of the magnetic state, whose order, uneven filling of the orbitals or slight distortion can give a site a gradient or an asymmetry that the structure's symmetry forbids.", "The remaining notes are on the crystal's structure and ground state.", "In our tests on oxides, the gap in r²SCAN with a U missed measured ones by 0.5 eV on average, and was about as often too wide as too narrow.", "r²SCAN+U can choose the wrong magnetic order, or give one to a crystal that really has none."], "caution": "The crystal's structure or ground state is in some doubt; see the notes after the results.", "structure": {"cell": {"a": 7.253, "b": 7.364, "c": 10.297}, "sites": [["Gd", "4a", 0, 0, 0], ["Gd", "4c", 0.25, 0.25, 0.25], ["Fe", "4d", 0.25, 0.25, 0.75], ["Sb", "4b", 0, 0, 0.5], ["O", "4e", 0, 0.25, 0.1265], ["O", "4e", 0, 0.25, 0.4234], ["O", "4e", 0, 0.25, 0.8356], ["O", "16j", 0.2016, 0.0374, 0.6253]], "relaxed_in": "r²SCAN+U (U = 2.5 eV on Fe)", "starting_structure": "a calculated one from the Materials Project"}, "values": {"sites": {"Gd1": {"isomer_shift_mm_per_s": 0.58, "quadrupole_coupling_mm_per_s": -8.06, "Vzz_1e21_V_per_m2": -18.3, "asymmetry": 0.31, "Vzz_axis": "towards a neighbouring O"}, "Gd2": {"isomer_shift_mm_per_s": 0.56, "quadrupole_coupling_mm_per_s": -11.17, "Vzz_1e21_V_per_m2": -25.4, "asymmetry": 0.29, "Vzz_axis": "towards a neighbouring O"}}, "mean_isomer_shift_mm_per_s": 0.57}, "ground_state": {"method": "r²SCAN+U", "program": "dft", "energy_above_hull_meV_per_atom": 0, "magnetic_order": "antiferromagnetic", "kind_of_order_is_decided_in_this_method": false}, "notes_on_the_results": {"notes": ["No hyperfine field is given, since in our tests at Eu and Gd its contact part was 3 to 8 times the whole measured field.", "The remaining notes are on the crystal's structure and ground state.", "The magnetic order is undecided, since the lowest states are too close to rank with confidence."]}, "run_times": {"this_property": ["r²SCAN single point, 2 runs (22 atoms, spin-polarised): 20 s (45 k-points) and 41 s (5×5×5 k-mesh) on 16 vCPUs (Intel Xeon).", "r²SCAN single point with electric field gradients (22 atoms, 5×5×5 k-mesh, spin-polarised): 1.9 min on 16 vCPUs (Intel Xeon).", "Together these used 47 vCPU-minutes."]}}